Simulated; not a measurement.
{"formula": "Nd4Re2O11", "space_group": "P4_2/n", "property": "relaxed structure and formation energy", "method": {"name": "r²SCAN", "program": "our DFT code", "known_error": "On compounds of trivalent lanthanides with 4f in the core in our tests, it missed measured volumes by 1.5% and five formation enthalpies by 0.1 eV per atom on average. Its competing phases and elements may have used any of our builds. Put on one zero, their energies agreed within 0.13 meV per atom in nine of ten, but about one magnetic run in fifty ended in another state."}, "notes": ["The values with spin–orbit coupling rest on a further run, with no atom moved. All the others leave it out. In our tests on six compounds, our DFT code and VASP differed by 0.01 eV per atom on average in the coupling's effect on the formation energy.", "The hull is built from a list of measured and predicted phases of these elements, in the same method. Most of those were relaxed by a learned potential and then loosely by DFT, which in a few left the potential's cell as it was.", "A label such as Nd1 counts that element's sites, in the structure's order.", "The formation energy is relative to double hcp Nd, hcp Re and O₂ molecules.", "Our list of phases has no other structure of this formula, so none was compared.", "Nd is calculated as trivalent, with its 4f electrons held in the core, so their moment and levels are left out. Its PAW file is pslibrary's, regenerated with an added f projector that was set by agreement with VASP.", "Holding 4f in the core leaves false steps in formation energy from one lanthanide to the next. In our tests against measurement, and relative to La₂O₃, the sesquioxides in plain r²SCAN are bound too weakly by 0.4 eV for each Pr, 0.25 for Nd and 0.1 for Sm, and too strongly by up to 0.1 for Tb to Er and 0.2 for Tm. Gd's and Lu's, with 4f in the valence, are 0.15 and 0.2 too weak on that scale. The steps are smaller in alloys. The energy above the hull mostly cancels these steps. A frozen 4f shell overstates the lanthanides' contraction. In our r²SCAN tests against measured cells, insulators' volumes were typically 2% too large with Pr or Nd and 1 to 2% too small with Dy to Tm, against 0.5% too large with Y, La or Lu.", "Its values with spin–orbit coupling are our DFT code's without it, plus the changes that VASP finds in r²SCAN, since our DFT code can't add it with our PAW files that hold 4f electrons in the core."], "values": {"formation_energy_eV_per_atom": -2.959, "energy_above_hull_meV_per_atom": 0, "band_gap_eV": 0.77, "gap_is_direct": false, "least_direct_gap_eV": 0.79, "density_g_per_cm3": 8.22, "volume_Å3_per_atom": 13.37, "magnetic_order_without_4f_moments": "none", "formation_energy_with_spin_orbit_eV_per_atom": -2.941, "band_gap_with_spin_orbit_eV": 0.79, "least_direct_gap_with_spin_orbit_eV": 0.81, "dimensions_of_bonding": 3, "is_polar": false, "nearest_neighbours_Å": {"Re–O": 1.88, "Nd–O": 2.34}, "neighbours": {"Nd1": "8 O at 2.34 to 2.83 Å [1 more O at 3.29 Å]", "Nd2": "8 O at 2.34 to 2.55 Å [NdO₈ cube]", "Re": "6 O at 1.88 to 2.16 Å and 1 Re at 2.39 Å [ReO₆ octahedron, uneven bonds, angles 78 to 106°]", "O1 and O2": "4 Nd at 2.34 to 2.35 Å", "O3": "2 Re at 1.94 and 2.04 Å (74° apart) and 2 Nd at 2.55 and 2.83 Å", "O4, O5 and O6": "1 Re at 1.88 to 1.95 Å and 3 Nd at 2.38 to 2.70 Å", "O7": "1 Re at 2.16 Å and 3 Nd (1 at 2.34, 1 at 2.40 and 1 at 2.55 Å)"}, "shortest_distances_of_other_pairs_Å": {"Nd–Re": 3.32, "Nd–Nd": 3.76}, "lowest_mixture_of_other_formulas": [{"formula": "Nd2ReO5", "space_group": "P4/n", "share_of_atoms": 0.471, "formation_energy_eV_per_atom": -3.007, "structure_is_by_analogy": true}, {"formula": "Nd3Re2O10", "space_group": "C2/m", "share_of_atoms": 0.294, "formation_energy_eV_per_atom": -2.789, "structure_is_by_analogy": true}, {"formula": "Nd3ReO8", "space_group": "P2_1/c", "share_of_atoms": 0.235, "formation_energy_eV_per_atom": -3.053, "structure_is_by_analogy": true}], "energy_above_that_mixture_meV_per_atom": -5}, "measured": ["Measured at an unlisted temperature: a = 12.676 Å and c = 5.601 Å (Acta Chemica Scandinavica, 1970; COD 1008831). The relaxed volume is 1.1% larger. In the measured cell, the relaxed fractional coordinates put every atom within 0.19 Å of its measured place.", "Measured: density 8.29 g/cm³ (X-ray density).", "Measured: volume 13.23 Å³/atom (diffraction)."], "structure": {"origin_choice": 2, "cell": {"a": 12.723, "c": 5.618}, "sites": [["Nd", "8g", 0.1115, 0.694, 0.0696], ["Nd", "8g", 0.1175, 0.1847, 0.4985], ["Re", "8g", 0.0232, 0.5855, 0.5694], ["O", "2a", 0.25, 0.25, 0.25], ["O", "2b", 0.25, 0.25, 0.75], ["O", "8g", 0.0015, 0.0913, 0.1943], ["O", "8g", 0.0303, 0.3098, 0.2079], ["O", "8g", 0.0438, 0.8714, 0.2843], ["O", "8g", 0.0443, 0.3429, 0.691], ["O", "8g", 0.1472, 0.6966, 0.4897]], "relaxed_in": "r²SCAN", "before_relaxation": {"source": "a measured one from the Crystallography Open Database", "space_group": "P4_2/n", "origin_choice": 2, "cell": {"a": 12.676, "c": 5.601}, "sites": [["Nd", "8g", 0.1107, 0.6936, 0.103], ["Nd", "8g", 0.1182, 0.184, 0.5021], ["Re", "8g", 0.0247, 0.587, 0.5707], ["O", "2a", 0.25, 0.25, 0.25], ["O", "2b", 0.25, 0.25, 0.75], ["O", "8g", 0.0013, 0.0914, 0.1937], ["O", "8g", 0.0301, 0.3062, 0.2009], ["O", "8g", 0.0415, 0.8709, 0.2905], ["O", "8g", 0.0441, 0.34, 0.6868], ["O", "8g", 0.1484, 0.6968, 0.4943]]}}, "notes_on_the_results": {"notes": ["DFT reaches this structure both by itself and after a learned potential has taken the relaxation's first steps. No distortion of lower symmetry was looked for, except any that an order of spins or orbitals brings, so the crystal may be unstable against one.", "Through its 8 O, Nd1 shares a face with 1 Re, edges with 6 Nd and 2 Re, and corners with 3 Nd and 2 Re. Through its 8 O, Nd2 shares edges with 8 Nd and 2 Re, and corners with 1 Nd and 3 Re. Through its 6 O, Re shares a face with 1 Nd, edges with 4 Nd and 1 Re, and corners with 5 Nd.", "The relaxed crystal is itself among the listed phases, one from the Materials Project, and the Materials Project or the COD lists a sample in its space group.", "No lower state came from starting with parallel or opposed spins.", "The band gap is indirect, from a point near k = (0, 0, 0.19) to a point near k = (0, 0, 0.38). At their nearest, the two edges' k-points lie 0.21 Å⁻¹ apart. The least direct gap lies at a point near k = (0, 0, 0.3). Here k is in the reciprocal axes of the conventional cell.", "In VASP's r²SCAN, the gap with spin–orbit coupling is 0.79 eV, against 0.77 eV without it.", "At its size, the gap in r²SCAN is typically 20 to 40% too narrow, by our tests, and can be under half the real one."]}, "run_times": {"relaxation_and_ground_state": ["The learned potential PET-OMat, first guess at the structure, which DFT may not use (68 atoms): 10 s on 4 vCPUs (AMD EPYC).", "Our DFT code, r²SCAN single point, 7 runs (68 atoms): from 13 s (12 k-points, light settings) to 36 s (12 k-points, spin-polarised, light settings) on 16 vCPUs (Intel Xeon), summing to 3.0 min.", "Our DFT code, r²SCAN relaxation, 2 runs (68 atoms): 37 s (12 k-points, 7 steps) and 45 s (24 k-points, 8 steps) on 16 vCPUs (Intel Xeon).", "Our DFT code, r²SCAN single point with band energies, 2 runs (68 atoms, 24 k-points): 26 s (bands at 21 k-points) and 73 s (bands at 46 k-points) on 16 vCPUs (Intel Xeon)."]}}